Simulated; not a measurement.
{"formula": "C2H5Cu2N5O5S", "space_group": "P2_1/c", "property": "magnetic ground state among collinear orders", "method": {"name": "r²SCAN+rVV10", "program": "dft", "known_error": "On insulators without a U in our tests, it told rightly whether a magnet has a net moment or is an antiferromagnet in 124 of 135, missed measured ordered moments by 0.4 μB on average, and gave an order to 9 of 22 that really have none. Its competing phases and elements may have used any of our builds. Put on one zero, their energies agreed within 0.13 meV per atom in nine of ten, but about one magnetic run in fifty ended in another state."}, "notes": ["The moments are spins alone, and a site's is that within a sphere whose radius is about 0.4 of its atom's shortest bond.", "A label such as Cu1 counts that element's sites, in the structure's order.", "r²SCAN binds monovalent Cu in oxides too weakly against divalent Cu and the metal, by about 0.1 eV for each Cu atom in our test against measurement. So it makes Cu₂O unstable against CuO and Cu, though the real one is stable.", "Without a U, the gap in r²SCAN+rVV10 of a compound with moments on an open d shell can be several times too narrow."], "caution": "Some of these results are doubtful; see the notes after them.", "structure": {"cell": {"a": 8.03, "b": 12.109, "c": 9.255, "beta": 123.43}, "sites": [["Cu", "4e", 0.0679, 0.1069, 0.0952], ["Cu", "4e", 0.1767, 0.0361, 0.7889], ["C", "4e", 0.0621, 0.6682, 0.0554], ["C", "4e", 0.1517, 0.2391, 0.404], ["O", "4e", 0.0037, 0.5411, 0.6308], ["O", "4e", 0.3274, 0.055, 0.6838], ["O", "4e", 0.359, 0.5885, 0.5398], ["O", "4e", 0.3844, 0.6153, 0.8121], ["O", "4e", 0.3964, 0.0703, 0.2162], ["N", "4e", 0.0585, 0.6049, 0.1709], ["N", "4e", 0.0699, 0.2474, 0.9967], ["N", "4e", 0.0793, 0.1526, 0.3018], ["N", "4e", 0.1708, 0.6507, 0.9857], ["N", "4e", 0.2895, 0.1872, 0.9123], ["H", "4e", 0.1324, 0.5751, 0.7201], ["H", "4e", 0.216, 0.721, 0.9574], ["H", "4e", 0.2822, 0.5947, 0.0499], ["H", "4e", 0.3702, 0.2216, 0.8695], ["H", "4e", 0.3838, 0.1588, 0.0369], ["S", "4e", 0.4479, 0.5482, 0.7189]], "relaxed_in": "r²SCAN+rVV10", "starting_structure": "a measured one from the Crystallography Open Database"}, "values": {"magnetic_order": "antiferromagnetic", "kind_of_order_is_decided_in_this_method": true, "net_moment_μB_per_formula_unit": 0.0, "site_moments_μB": {"Cu1": [0.65, -0.65], "Cu2": [0.65, -0.65], "O1": [0.04, -0.04], "O2": [0.06, -0.06], "N1": [0.05, -0.05], "N2": [0.03, -0.03], "N3": [0.06, -0.06]}, "list_of_orders": [{"order": "spins opposed in all of the Cu1–Cu1 pairs at 2.95 Å, none of the Cu1–Cu2 pairs at 3.22 Å, none of the Cu2–Cu2 pairs at 4.53 Å and none at 6.56 Å", "energy_meV_per_magnetic_atom": -24}, {"order": "the ground state's order (spins opposed in all of the Cu1–Cu1 pairs at 2.95 Å, none of the Cu1–Cu2 pairs at 3.22 Å, all of the Cu2–Cu2 pairs at 4.53 Å and none at 6.56 Å)", "energy_meV_per_magnetic_atom": -24}, {"order": "spins opposed in all of the Cu1–Cu1 pairs at 2.95 Å, 1/4 of the Cu1–Cu2 pairs at 3.22 Å, half of the Cu2–Cu2 pairs at 4.53 Å and half at 6.56 Å", "energy_meV_per_magnetic_atom": -22}, {"order": "parallel spins", "energy_meV_per_magnetic_atom": 0}]}, "ground_state": {"method": "r²SCAN+rVV10", "program": "dft", "energy_above_hull_meV_per_atom": 139}, "notes_on_the_results": {"notes": ["By their coarse meshes of k-points, the list's energies can be several meV off.", "Spins are opposed in all of the Cu1–Cu1 pairs at 2.98 Å and in none of the Cu1–Cu2 pairs at 3.21 Å.", "This is the lowest state found from 54 collinear starts. The list's distances and energies, per Cu, are from rougher runs with fewer k-points, on the structure relaxed from parallel spins. With the two compared states relaxed and with the full k-points, this state lies 26 meV per Cu below parallel spins. The order that is lowest in the list has no final run to set against this one, so the pattern of the opposed spins is in doubt. The list leaves out further states, from −20 up."]}}